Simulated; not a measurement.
{"formula": "RbCu2I3", "space_group": "Cmcm", "property": "phonon spectrum", "method": {"name": "harmonic phonons by finite displacements in r²SCAN+rVV10", "program": "Our DFT code for the forces and phonopy 4.13 for the interpolation, with our own scripts for the force constants and sums", "known_error": "In our tests of r²SCAN, 11 of 136 crystals with a measured structure had an imaginary mode, and in 7 crystals whose lowest mode was at 20i to 73i cm⁻¹, VASP's lay within 9 cm⁻¹ of it."}, "notes": ["The force constants are from frozen waves at 6 distinct wavevectors, on a superlattice that is at least 10 Å across.", "The LO–TO splitting is from Born charges and ε∞ found by perturbation theory in our DFT code with r²SCAN.", "The optical frequencies at Γ are without the shift of the longitudinal modes.", "The zone's boundary is listed only where a wave doubles the cell.", "The dispersion's lines are in the reciprocal axes of the conventional cell, and run from Γ up to the wave that doubles the primitive cell. A point with * is interpolated, which is least sure for the lowest branches, and can make a real mode imaginary. At ζ = 0 the longitudinal modes have their shift for that direction.", "A negative frequency is an imaginary one.", "Wavevectors q are in the reciprocal axes of the conventional cell. After ≡ comes the shortest equivalent one.", "The values leave out spin–orbit coupling.", "The remaining notes are on the crystal's structure and ground state.", "A real form can lie above another if it is made at high pressure or temperature. DFT can also misrank two forms, as r²SCAN puts rutile above anatase, and hcp Co above bcc.", "r²SCAN binds monovalent Cu in halides too weakly against divalent Cu and the metal, by 0.3 to 0.5 eV for each Cu atom in our tests against measurement. So it makes the real CuCl, CuBr and CuI unstable, and halides with less Cu too stable.", "r²SCAN+rVV10 puts Cu's and Ag's filled d levels too high, so such a compound's gap is typically 1 to 2 eV too narrow, and can close.", "With spin–orbit coupling a gap in r²SCAN+rVV10 is usually too narrow, so it needn't be nearer the real one than the gap without."], "caution": "Some of these results are doubtful; see the notes after them.", "values": {"has_imaginary_modes": true, "most_imaginary_frequency_cm-1": -13, "most_imaginary_at": "q = (1, 0, 0) ≡ (0, 1, 0)", "highest_frequency_cm-1": 182, "optical_frequencies_at_gamma_cm-1": [25, 27, 35, 40, 46, 46, 49, 52, 55, 56, 62, 63, 64, 66, 67, 71, 72, 77, 79, 85, 110, 112, 118, 125, 125, 127, 127, 133, 134, 143, 153, 177, 178], "highest_longitudinal_frequency_at_gamma_cm-1": 182, "frequencies_at_zone_boundary_cm-1": {"q = (1, 0, 0) ≡ (0, 1, 0)": [-13, 21, 23, 31, 37, 40, 43, 45, 46, 48, 52, 52, 54, 58, 60, 67, 68, 68, 72, 75, 79, 83, 87, 103, 114, 118, 122, 127, 128, 128, 132, 135, 148, 156, 176, 181], "q = (1/2, 1/2, 0)": [15, 20, 28, 28, 32, 34, 37, 46, 49, 52, 53, 54, 55, 56, 57, 59, 64, 72, 72, 75, 83, 83, 86, 104, 114, 118, 124, 126, 127, 127, 133, 134, 149, 155, 177, 180], "q = (0, 0, 1/2)": [22, 22, 23, 23, 38, 38, 40, 40, 47, 47, 49, 49, 59, 59, 64, 64, 70, 70, 73, 73, 81, 81, 101, 101, 115, 115, 120, 120, 125, 125, 134, 134, 163, 163, 165, 165], "q = (1/2, 1/2, 1/2)": [22, 22, 27, 27, 41, 41, 43, 43, 44, 44, 50, 50, 56, 56, 60, 60, 69, 69, 74, 74, 90, 90, 98, 98, 114, 114, 120, 120, 124, 124, 134, 134, 164, 164, 165, 165], "q = (1, 0, 1/2)": [25, 25, 29, 29, 35, 35, 41, 41, 42, 42, 53, 53, 59, 59, 64, 64, 70, 70, 73, 73, 89, 89, 97, 97, 113, 113, 119, 119, 123, 123, 135, 135, 164, 164, 165, 165]}, "dispersion_cm-1": {"(ζ, 0, 0)": {"ζ = 0": [0, 0, 0, 25, 27, 35, 39, 46, 47, 49, 52, 55, 56, 62, 63, 66, 67, 71, 72, 75, 77, 79, 85, 110, 112, 118, 125, 125, 127, 128, 133, 134, 153, 154, 177, 178], "ζ = 1/2*": [11, 18, 26, 28, 33, 38, 41, 41, 49, 50, 52, 54, 55, 56, 58, 59, 64, 71, 72, 76, 82, 83, 87, 103, 115, 118, 124, 126, 127, 127, 133, 134, 150, 156, 176, 180], "ζ = 1": [-13, 21, 23, 31, 37, 40, 43, 45, 46, 48, 52, 52, 54, 58, 60, 67, 68, 68, 72, 75, 79, 83, 87, 103, 114, 118, 122, 127, 128, 128, 132, 135, 148, 156, 176, 181]}, "(0, ζ, 0)": {"ζ = 0": [0, 0, 0, 25, 35, 35, 39, 46, 46, 49, 52, 56, 62, 62, 63, 64, 66, 67, 71, 72, 77, 79, 85, 110, 112, 118, 125, 127, 127, 130, 133, 134, 143, 153, 178, 182], "ζ = 1/2*": [7, 19, 19, 20, 35, 38, 42, 44, 47, 48, 51, 55, 59, 60, 61, 67, 68, 68, 68, 76, 79, 80, 84, 107, 113, 118, 124, 126, 128, 129, 133, 134, 145, 155, 177, 181], "ζ = 1": [-13, 21, 23, 31, 37, 40, 43, 45, 46, 48, 52, 52, 54, 58, 60, 67, 68, 68, 72, 75, 79, 83, 87, 103, 114, 118, 122, 127, 128, 128, 132, 135, 148, 156, 176, 181]}, "(0, 0, ζ)": {"ζ = 0": [0, 0, 0, 25, 27, 35, 39, 46, 49, 49, 52, 55, 56, 62, 63, 64, 66, 67, 71, 73, 77, 79, 98, 110, 112, 118, 125, 125, 127, 127, 133, 138, 143, 153, 177, 178], "ζ = 1/4*": [24, 27, 27, 29, 31, 36, 39, 43, 43, 45, 47, 55, 56, 59, 61, 61, 62, 65, 74, 76, 79, 91, 96, 104, 114, 114, 123, 125, 126, 128, 129, 137, 150, 156, 173, 174], "ζ = 1/2": [22, 22, 23, 23, 38, 38, 40, 40, 47, 47, 49, 49, 59, 59, 64, 64, 70, 70, 73, 73, 81, 81, 101, 101, 115, 115, 120, 120, 125, 125, 134, 134, 163, 163, 165, 165]}}, "density_of_states": {"bin_width_cm-1": 10, "percent_of_modes": [0, 3, 7, 7, 11, 12, 8, 9, 5, 2, 3, 7, 10, 5, 1, 4, 3, 4, 0], "percent_imaginary": 0.1}, "mean_frequency_cm-1": null, "zero_point_energy_meV_per_atom": null, "vibrational_entropy_J_per_K_mol_atoms": null, "isochoric_heat_capacity_J_per_K_mol_atoms": null}, "structure": {"cell": {"a": 11.054, "b": 13.493, "c": 5.314}, "sites": [["Rb", "4c", 0, 0.1927, 0.25], ["Cu", "8e", 0.3377, 0, 0], ["I", "4c", 0, 0.612, 0.25], ["I", "8g", 0.2117, 0.8716, 0.25]], "relaxed_in": "r²SCAN+rVV10", "starting_structure": "a calculated one from the Materials Project"}, "ground_state": {"method": "r²SCAN+rVV10", "program": "our DFT code", "energy_above_hull_meV_per_atom": 11, "magnetic_order": "none"}, "notes_on_the_results": {"notes": ["There are imaginary modes at 1 of the 6 wavevectors that were calculated. The lowest calculated mode is 13i cm⁻¹ at the zone-boundary point q = (1, 0, 0) ≡ (0, 1, 0). It has 90% of its kinetic energy on I. I moves furthest. So the crystal would probably distort at 0 K, unless zero-point motion prevents it. Heat can make such a structure stable, which harmonic phonons can't show.", "The sums over the modes don't count as values, since they need every mode to be real. With every imaginary mode taken as a real one of the same size, the sums over the zone give a mean frequency of 83 cm⁻¹, a zero-point energy of 15.4 meV per atom, and at 298 K an entropy of 52.3 and a heat capacity of 24.5 J/(K·mol of atoms).", "The remaining notes are on the crystal's structure and ground state.", "Another structure of this formula, one from the Materials Project in space group Pnma, lies 6 meV per atom below the crystal."]}, "run_times": {"this_property": ["Our DFT code, r²SCAN+rVV10 single point (12 atoms, 64 k-points): 21 s on 4 vCPUs (AMD EPYC).", "Our DFT code, r²SCAN+rVV10 single point, 48 runs: from 12 s (12 atoms, 64 k-points) to 47 s (24 atoms, 32 k-points) on 16 vCPUs, summing to 21 min.", "Our DFT code, r²SCAN DFPT permittivity and Born charges with their ground state (12 atoms, 45 k-points, further k-points of its own for the field's response): 24 s on 16 vCPUs (AMD EPYC).", "phonopy, phonon spectrum and thermal properties from given force constants (12 atoms): 3 s on 4 vCPUs (AMD EPYC).", "phonopy, phonon density of states from given force constants (12 atoms): 3 s on 4 vCPUs (AMD EPYC).", "phonopy, phonon dispersion from given force constants (12 atoms): 2 s on 4 vCPUs (AMD EPYC).", "Together these used 5.9 vCPU-hours."]}}